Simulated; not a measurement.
{"formula": "BaAg2ZrS4", "space_group": "I222", "property": "Bader charges", "method": {"name": "r²SCAN+rVV10, with Bader's analysis of the density", "program": "our DFT code", "known_error": "In our tests on over 100 crystals, our DFT code's and VASP's mean charges of an element differed by 0.01 e in the median, and by about 0.3 e at most, in perchlorates, where our DFT code's match a calculation with all the electrons."}, "notes": ["A Bader charge is not an oxidation state: in a salt it's usually smaller, and in an alloy it also counts how the atoms share the space.", "Our own script averages the atoms' charges, and gives any maximum of the density on a bond between two like atoms of a non-metal or metalloid to those atoms.", "The remaining notes are on the crystal's structure and ground state.", "r²SCAN+rVV10 puts Cu's and Ag's filled d levels too high, so such a compound's gap is typically 0.6 to 1.1 eV too narrow, and can close."], "structure": {"cell": {"a": 6.613, "b": 7.245, "c": 8.259}, "sites": [["Ag", "4i", 0, 0, 0.3257], ["Ba", "2b", 0.5, 0, 0], ["Zr", "2d", 0, 0.5, 0], ["S", "8k", 0.1997, 0.3009, 0.1729]], "relaxed_in": "r²SCAN+rVV10", "starting_structure": "a calculated one from the Alexandria database"}, "values": {"mean_charges_e": {"Ag": 0.36, "Ba": 1.53, "Zr": 2.09, "S": -1.08}, "mean_basin_volumes_Å3": {"Ag": 21.0, "Ba": 26.9, "Zr": 14.3, "S": 28.7}}, "ground_state": {"method": "r²SCAN+rVV10", "program": "our DFT code", "energy_above_hull_meV_per_atom": 71, "magnetic_order": "none"}, "run_times": {"this_property": ["Our DFT code, r²SCAN+rVV10 single point with Bader charges (8 atoms, 192 k-points): 16 s on 4 vCPUs (AMD EPYC)."]}}